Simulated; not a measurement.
{"formula": "Ca2SiS4", "space_group": "P2_1/m", "property": "effective masses", "method": {"name": "r²SCAN without spin–orbit coupling or phonons, as the bare bands' conductivity masses, averaged over each edge's carriers at 300 K", "program": "The DFT code and BoltzTraP2 26.3.1", "known_error": "In our tests against HSE06 with spin–orbit coupling, r²SCAN's mean masses were 8% off for the electrons of 12 semiconductors and 13% off for the holes of nine, which were mostly too light."}, "notes": ["A carrier's mass is the harmonic mean over directions.", "The distance to the next band is the least at one k-point, among the states within 0.1 eV of the edge.", "Coordinates of k are in the reciprocal axes of the conventional cell.", "The remaining notes are on the crystal's structure and ground state.", "The gap in r²SCAN is typically 20 to 30% too narrow, by our tests."], "caution": "The crystal's structure or ground state is in some doubt; see the notes after the results.", "values": {"electron_mass_mₑ": 0.65, "electron_masses_by_direction_mₑ": {"at 4° from c": 0.47, "at 4° from the normal to the bc plane": 0.78, "along b": 0.84}, "electron_density_of_states_mass_mₑ": 0.67, "effective_density_of_conduction_states_at_300_K_per_cm3": 1.4e+19, "conduction_bottom_at": "zone-boundary point k = (0.5, 0, 0)", "distance_to_the_next_conduction_band_eV": 0.55, "hole_mass_mₑ": 0.99, "hole_masses_by_direction_mₑ": {"along b": 0.45, "at 4° from [101]": 1.7, "at 15° from [10−1]": 4.6}, "hole_density_of_states_mass_mₑ": 1.3, "effective_density_of_valence_states_at_300_K_per_cm3": 3.8e+19, "valence_top_at": "Γ", "distance_to_the_next_valence_band_eV": 0.39}, "structure": {"cell": {"a": 6.439, "b": 6.598, "c": 7.707, "beta": 107.58}, "sites": [["Ca", "2e", 0.2193, 0.25, 0.0523], ["Ca", "2e", 0.2545, 0.25, 0.5642], ["Si", "2e", 0.7631, 0.25, 0.1949], ["S", "2e", 0.5711, 0.25, 0.3737], ["S", "2e", 0.5851, 0.25, 0.917], ["S", "4f", 0.0145, 0.5029, 0.7451]], "relaxed_in": "r²SCAN", "starting_structure": "a calculated one from the Alexandria database"}, "ground_state": {"method": "r²SCAN", "program": "dft", "energy_above_hull_meV_per_atom": 49, "magnetic_order": "none"}, "notes_on_the_results": {"notes": ["The remaining notes are on the crystal's structure and ground state.", "The crystal lies 49 meV per atom above another structure of this formula, one from the Materials Project in space group Pnma."]}, "run_times": {"this_property": ["r²SCAN single point with band energies, 6 runs (14 atoms, 30 k-points): from 10 s (bands at 170 k-points) to 28 s (bands at 262 k-points) on 16 vCPUs (Intel Xeon), summing to 1.8 min.", "BoltzTraP2, band interpolation and Boltzmann transport (14 atoms, 3 bands, 681 irreducible k-points): 16 s on 4 vCPUs (AMD EPYC).", "Together these used 30 vCPU-minutes."]}}